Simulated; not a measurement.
{"formula": "CsGeCl3", "space_group": "R3m", "property": "an insulator's gap by GW with its levels iterated, and r²SCAN's screening held", "method": {"name": "evGW₀, starting from the crystal as relaxed in r²SCAN+rVV10", "program": "VASP 6.6.1; our DFT code", "as_run": ["evGW₀, by VASP on top of our DFT code's G₀W₀, on the structure that r²SCAN+rVV10 relaxed in our DFT code, without spin–orbit coupling or phonons. The levels in G are iterated, while the orbitals and the screening stay r²SCAN's."], "by_quantity": ["band gap, least direct gap: evGW₀"], "in_general": "The quasiparticle levels are put back into the Green's function until they reproduce themselves, while the orbitals and the screening stay r²SCAN's. That suits s and p semiconductors, and fails where r²SCAN's bands are poor. Spin–orbit coupling and phonons are left out. On nine simple solids it missed measured gaps, with phonons' effect removed, by 0.1 eV on average and 0.4 at worst. Our DFT code calculates the first step and VASP the further cycles. Our own scripts extrapolate the first step in plane waves and k-points, add the cycles' change, and interpolate onto denser bands."}, "notes": ["evGW₀, by VASP on top of our DFT code's G₀W₀, on the structure that r²SCAN+rVV10 relaxed in our DFT code, without spin–orbit coupling or phonons. The levels in G are iterated, while the orbitals and the screening stay r²SCAN's."], "structure": {"cell": {"a": 7.573, "c": 9.294}, "sites": [["Cs", "3a", 0, 0, 0], ["Ge", "3a", 0, 0, 0.4859], ["Cl", "9b", 0.1534, 0.8466, 0.3485]], "relaxed_in": "r²SCAN+rVV10", "starting_structure": "a calculated one from the Materials Project"}, "values": {"band_gap_by_evGW₀_in_eV": 3.57, "least_direct_gap_by_evGW₀_in_eV": 3.57}, "notes_on_the_results": {"notes": ["Band gap by evGW₀: 3.57 eV, direct, at the zone-boundary point k = (0, 0, 1.5). Here k is in the reciprocal axes of the conventional cell.", "Between the two edge states r²SCAN gives a gap of 2.02 eV, one step of GW from it gives 3.38 and evGW₀ gives 3.57.", "One step keeps only the share Z of the correction, 0.78 at the top and 0.79 at the bottom, and iterating the levels restores part of the rest.", "Convergence: the first step is our DFT code's, extrapolated in its k-mesh and basis, with a remainder that is fitted to higher cutoffs in small cells. What the cycles add to it is VASP's, on 16 k-points with the screening cut off at 100 eV. The numerical error is about ±0.12 eV, its largest part from the first step's extrapolations."], "on_the_method": {"caveats": ["The numerical error is about ±0.12 eV, its largest part from the first step's extrapolations."], "uncertainty_of_the_calculation": {"band gap": "0.12 eV"}}}, "run_times": {"this_calculation": ["Our DFT code, G₀W₀@r²SCAN quasiparticle energies with their ground state, 6 runs (5 atoms): from 4 s (2 k-points, 371 bands, 100 eV screening cutoff) to 31 s (2 k-points, 1,487 bands, 260 eV screening cutoff) on 4 vCPUs (AMD EPYC), summing to 92 s.", "Our DFT code, G₀W₀@r²SCAN quasiparticle energies with their ground state (5 atoms, 2 k-points, 2,817 bands, 400 eV screening cutoff): 44 s on 16 vCPUs (Intel Xeon).", "Our DFT code, r²SCAN+rVV10 single point with band energies, 2 runs (5 atoms, 54 k-points): 4 s (bands at 10 k-points) and 4 s (bands at 2 k-points) on 4 vCPUs."]}}